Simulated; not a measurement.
{"formula": "Cs2CdCl4", "space_group": "I4/mmm", "property": "orbital make-up of the electronic states", "method": {"name": "r²SCAN+rVV10, with Löwdin's projections of the states", "program": "our DFT code", "known_error": "In our tests on 61 crystals, our DFT code and VASP agreed within 0.05 eV on a centre and 1 point on a share nine times in ten, but another choice of orbitals often changes a share by 10 to 60% of itself, and typically moves a centre by 0.1 eV, or by 0.3 for an early metal's d and 0.7 for a metal's p."}, "notes": ["Our DFT code projects the states on free atoms' orbitals, made orthogonal by Löwdin's method, and our own script averages over energy, so counts and shares are approximate.", "A shell's centre is the mean energy of the middle 80% of its filled states, over all its element's atoms, and its marks are the means around their 10% and 90% points. Its count includes its share of the bonds, so a formally empty shell has one too.", "In our tests against measurement (in arXiv:1505.05245 and arXiv:2007.11150), r²SCAN put the d states of Zn and Cd 1.6 to 3.2 eV too high.", "Energies are from the valence-band top, and states are counted down to −17 eV. A shell may have gaps between its marks, so its centre is a mean and needn't be a level. Weight in a distant band can pull a mark far out, and the centre too.", "The shares of the highest filled and the lowest empty state are means over any states that are degenerate with them. Those within 0.3 eV can differ, since a flatter band nearby can outweigh that state.", "The empty d shell of Cs isn't projected on, so the other atoms' shares take in part of that weight.", "These states are calculated without spin–orbit coupling, which would split Cs 5p.", "The remaining notes are on the crystal's structure and ground state.", "The gap of a halide in r²SCAN+rVV10 is typically 25 to 35% too narrow, by our tests."], "caution": "Some of these results are doubtful; see the notes after them.", "structure": {"cell": {"a": 5.232, "c": 16.853}, "sites": [["Cs", "4e", 0, 0, 0.358], ["Cd", "2a", 0, 0, 0], ["Cl", "4c", 0, 0.5, 0], ["Cl", "4e", 0, 0, 0.1545]], "relaxed_in": "r²SCAN+rVV10", "starting_structure": "a measured one from the Crystallography Open Database"}, "values": {"filled_shells": {"Cs 5p": {"electrons_per_atom": 6.0, "centre_eV": -6.02, "lower_mark_eV": -6.2, "upper_mark_eV": -5.9}, "Cd 4d": {"electrons_per_atom": 10.0, "centre_eV": -6.5, "lower_mark_eV": -6.8, "upper_mark_eV": -5.8}, "Cl 3p": {"electrons_per_atom": 5.7, "centre_eV": -1.02, "lower_mark_eV": -2.9, "upper_mark_eV": -0.3}}, "shares_within_0.3_eV_of_the_valence_band_top_percent": {"Cl 3p": 92, "Cd 4d": 6, "the rest": 2}, "shares_within_0.3_eV_of_the_conduction_band_bottom_percent": {"Cl 3p": 18, "the rest": 82}, "shares_of_the_highest_filled_state_percent": {"Cl 3p": 88, "Cd 4d": 11}, "shares_of_the_lowest_empty_state_percent": {"Cl 3p": 15, "the rest": 85}}, "ground_state": {"method": "r²SCAN+rVV10", "program": "our DFT code", "energy_above_hull_meV_per_atom": 0, "magnetic_order": "none"}, "notes_on_the_results": {"notes": ["The highest energy at which Cs 5p holds most of the states is −5.94 eV, and the next band begins 1.75 eV above that.", "The rest of the states lies in shells that aren't named, such as most elements' outer s, or in no orbital, as between the atoms. At the conduction-band bottom it is so large that the named shells are a poor description. Most metals' empty p shells aren't projected on, so their neighbours' counts and shares take in part of that weight.", "The remaining notes are on the crystal's structure and ground state.", "Learned potentials relaxed some other structures of this formula and put them higher, and DFT didn't calculate them, so one may still be lower."]}, "run_times": {"this_property": ["Our DFT code, r²SCAN+rVV10 single point with density of states (7 atoms, 5×5×5 k-mesh, 11×11×11 k-mesh for the density of states): 12 s on 16 vCPUs (AMD EPYC)."]}}